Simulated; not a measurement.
{"material": "amorphous SiO₂/largely crystalline HfO₂ with an oxide layer of Li, at 10.9×10¹⁴ cations/cm²", "family": "thinner and thicker dipole layers between amorphous silica and largely crystalline hafnia", "design": {"dopant": "Li", "codopant": null, "share": 50, "cations": 12}, "added_cations_1e14_per_cm2": {"Li": 10.88}, "method": "Learned potentials made this structure. NEP89 quenched the two films, and PET-MAD relaxed them, and then, with every mass set to 25 u, melted the middle of the stack at 5000 K, held it at 3200 K for 4.5 ps, cooled it to 1400 K in 9 ps and then to 100 K, and relaxed it. r²SCAN at 500 eV (PAW, Γ point, dipole correction) then relaxed it for up to 12 steps, towards 0.12 eV/Å. Atoms tagged 0 stayed where the potentials put them, and those tagged 2 moved as one body. The undoped stacks' and crystalline oxides' values were calculated beforehand in the DFT code, with the same PAW files. A threshold shift is the vacuum step of a blank, which is the same stack with a layer of HfO₂, less this stack's. The blank's layer has as many cations as this one. What HSE06 adds to the blank is taken from a blank with eight. No cell was tested for whether bonds still join the silica to the hafnia.", "check_against_measurements": "At this dose the method failed its check. With La, Al and Y, mean shifts from the blank were 0.37 V off, where predicting no shift gives 0.29, though the three came out in the measured order. From the stack with no layer, which wasn't the check's zero, they were 0.20 V off. The measured values were interpolated or scaled from other doses, and the other elements and quantities are unchecked at this one. No measured shift was compared for Li.", "limits": "There is no silicon channel, gate metal or fixed charge, and the layer was put at the interface by hand. The potentials have no explicit long-range electrostatics. PET-MAD's energies favour large dipoles more than r²SCAN's do, so it probably exaggerates differences between layers. The slab's free faces can set its gap. The melt's height is fixed by an assumed volume for each oxide, which the added thickness mostly repeats.", "note": "This is one small glass. Its step scatters from glass to glass by 0.6 to 1.2 V, depending on the layer, so only the mean of many is a prediction. A state's shares are as the DFT code divides it among the atoms, and another division would give other shares.", "zero_of_the_shifts": "The blank only adds HfO₂ to HfO₂, which should shift nothing, yet its vacuum step lies 0.41 ± 0.05 V from that of the stack with no layer, for an unknown cause. So the zero of these shifts is unsure by about that much, and those from the blank were mostly more negative than the measured ones.", "threshold_shift_of_all_cells_V": {"mean": -1.073, "standard_error": 0.085, "cells": 125, "mean_from_the_stack_with_no_layer": -0.671}, "r2SCAN": {"vacuum_step_hafnia_less_silica_eV": -1.555, "slab_gap_eV": 4.027, "highest_filled_state_shares": {"O": 0.92, "Si": 0.04, "Hf": 0.0, "Li": 0.03}, "lowest_empty_state_shares": {"O": 0.39, "Si": 0.0, "Hf": 0.6, "Li": 0.0}, "threshold_shift_V": -0.249, "largest_force_left_eV_per_angstrom": 0.106, "dopants": {"Li": {"effective_coordination_number": 3.22, "oxygen_bond_angstrom": 1.942, "share_of_its_oxygens_on_Si": 0.75, "share_of_its_oxygens_on_Hf": 0.5}}, "Si_O_Si_bridges": 41, "oxygens_on_one_Si": 14, "O_O_bonds": 0}, "structure_from_the_learned_potentials": {"cell_angstrom": [10.5, 10.5, 28.0], "elements": "O O Si O O O O Si O O O Si O O O Si O Si Si O O O O O O O Si O Si Si O O O Si O O Si O Si O Si O O O O Si O O Si O Si O O O O Si O O Si O O Si Si O O Si Si O Si Si O O O O Hf O O O O O O O O O Hf Hf O Hf Hf O O Hf O Hf O O O Hf O Hf Hf O O O O O O Hf Hf O O O Hf Hf O O Hf O Hf O O Hf O O O Hf O O O O Hf Hf O Hf O O O Hf O O O O Hf Hf Li O O Li O Li Li O O Li Li Li Li O Li Li Li Li", "tags": "100010011000011001001011001001101010111110011001111100111000010011110011221211122212221211122112112121212221221112121211222212211112221121112121111111111111111111", "positions_angstrom": [[6.42, 9.379, 9.952], [10.329, 9.98, 5.615], [3.38, 1.358, 6.318], [6.757, 5.049, 8.512], [0.788, 9.15, 10.074], [6.169, 8.656, 5.814], [4.841, 9.188, 7.997], [2.164, 9.49, 13.852], [8.113, 10.188, 14.049], [3.032, 5.545, 5.389], [8.821, 7.913, 5.69], [7.364, 7.682, 6.358], [7.902, 3.769, 6.543], [8.137, 7.554, 10.443], [4.491, 0.792, 10.083], [0.332, 0.782, 6.433], [10.494, 8.426, 7.723], [4.732, 2.022, 8.907], [10.331, 9.633, 8.812], [9.469, 2.91, 8.539], [9.025, 5.093, 10.259], [4.723, 3.605, 9.139], [4.89, 6.023, 10.192], [6.043, 1.147, 8.362], [10.488, 4.592, 6.834], [1.016, 7.548, 5.424], [9.975, 3.852, 9.815], [3.54, 8.05, 6.052], [9.413, 3.357, 6.978], [4.152, 6.683, 11.508], [0.484, 2.196, 13.419], [0.295, 0.471, 8.036], [10.193, 2.969, 11.14], [10.304, 8.426, 6.093], [5.045, 7.816, 12.172], [1.853, 0.997, 5.997], [1.267, 8.015, 11.184], [8.21, 6.393, 12.568], [4.293, 4.25, 13.649], [8.33, 1.899, 12.615], [0.729, 1.412, 14.843], [9.912, 2.078, 6.111], [6.963, 6.157, 6.054], [5.94, 0.71, 12.71], [0.866, 4.563, 9.304], [3.625, 4.202, 6.156], [1.872, 6.428, 7.555], [1.342, 8.699, 12.659], [7.709, 8.603, 9.34], [2.695, 7.276, 10.953], [5.793, 4.714, 9.823], [2.124, 1.984, 15.427], [3.558, 1.579, 7.925], [3.666, 2.724, 5.466], [6.455, 4.073, 11.112], [5.427, 10.276, 9.08], [3.348, 10.405, 13.305], [4.324, 0.111, 5.851], [2.386, 6.914, 6.071], [5.187, 4.408, 6.523], [7.48, 7.823, 7.957], [9.033, 6.412, 11.206], [4.714, 9.126, 6.395], [2.556, 3.998, 7.379], [0.075, 6.921, 11.305], [9.644, 2.883, 12.696], [7.317, 0.952, 13.508], [4.087, 2.805, 12.948], [6.7, 4.818, 6.9], [1.29, 4.928, 7.791], [9.259, 4.2, 13.467], [8.8, 9.788, 9.237], [6.316, 5.617, 22.546], [1.065, 8.371, 20.786], [2.962, 3.313, 16.83], [1.057, 5.643, 20.594], [1.269, 6.907, 16.76], [9.98, 1.703, 15.82], [8.028, 4.446, 16.753], [4.569, 8.373, 20.774], [4.568, 0.398, 20.589], [6.316, 0.367, 22.542], [9.888, 7.628, 15.015], [2.813, 5.618, 22.54], [9.818, 9.491, 21.083], [8.064, 1.654, 22.179], [2.886, 4.416, 18.782], [8.064, 6.903, 22.176], [1.04, 0.343, 18.514], [2.573, 1.661, 18.138], [0.976, 4.08, 17.015], [4.565, 1.656, 22.173], [4.564, 3.122, 20.784], [4.373, 0.574, 18.356], [6.34, 4.567, 18.959], [9.815, 8.056, 22.611], [4.541, 9.683, 16.967], [8.238, 0.447, 18.529], [6.313, 8.058, 22.598], [4.618, 5.802, 18.489], [4.565, 6.908, 22.168], [8.131, 9.663, 16.971], [6.313, 2.808, 22.607], [4.825, 2.046, 16.998], [1.061, 3.119, 20.783], [9.812, 5.614, 22.546], [8.071, 8.368, 20.786], [9.77, 8.155, 16.857], [9.81, 4.238, 21.076], [9.812, 2.806, 22.604], [4.718, 4.521, 16.899], [9.686, 4.41, 18.916], [7.967, 5.794, 18.43], [2.812, 4.239, 21.076], [9.805, 9.669, 18.998], [2.819, 8.057, 22.597], [2.802, 8.32, 17.089], [9.819, 0.366, 22.555], [9.585, 3.175, 17.255], [2.853, 6.953, 18.651], [2.813, 2.807, 22.603], [2.818, 9.49, 21.072], [8.071, 0.392, 20.598], [4.566, 5.643, 20.59], [9.827, 6.84, 18.419], [1.064, 1.654, 22.175], [2.82, 0.366, 22.54], [6.272, 7.154, 18.88], [6.309, 10.043, 18.854], [7.691, 2.022, 17.415], [6.356, 3.25, 16.231], [6.315, 4.239, 21.078], [8.062, 3.115, 20.783], [1.062, 6.905, 22.175], [9.99, 1.671, 18.544], [6.845, 1.869, 14.85], [8.063, 5.642, 20.594], [1.114, 5.707, 18.383], [3.167, 4.354, 14.863], [2.833, 9.707, 18.908], [1.061, 0.396, 20.594], [0.999, 9.486, 17.051], [6.322, 9.491, 21.072], [6.296, 8.439, 17.378], [2.232, 3.024, 13.727], [0.867, 10.345, 14.452], [7.801, 7.169, 16.872], [3.882, 1.086, 11.925], [4.694, 7.188, 16.817], [4.571, 1.229, 14.101], [4.644, 5.813, 15.517], [3.927, 5.475, 12.62], [2.616, 8.415, 14.987], [9.65, 9.157, 13.903], [8.278, 0.623, 15.692], [4.979, 9.523, 12.761], [5.902, 2.532, 11.95], [5.747, 4.406, 14.418], [6.864, 7.608, 12.111], [1.195, 7.046, 14.888], [7.412, 4.654, 12.754], [9.088, 6.006, 14.171]]}, "structure_after_r2SCAN": {"cell_angstrom": [10.5, 10.5, 28.0], "elements": "O O Si O O O O Si O O O Si O O O Si O Si Si O O O O O O O Si O Si Si O O O Si O O Si O Si O Si O O O O Si O O Si O Si O O O O Si O O Si O O Si Si O O Si Si O Si Si O O O O Hf O O O O O O O O O Hf Hf O Hf Hf O O Hf O Hf O O O Hf O Hf Hf O O O O O O Hf Hf O O O Hf Hf O O Hf O Hf O O Hf O O O Hf O O O O Hf Hf O Hf O O O Hf O O O O Hf Hf Li O O Li O Li Li O O Li Li Li Li O Li Li Li Li", "tags": "100010011000011001001011001001101010111110011001111100111000010011110011221211122212221211122112112121212221221112121211222212211112221121112121111111111111111111", "positions_angstrom": [[6.417, 9.387, 9.944], [10.329, 9.98, 5.615], [3.38, 1.358, 6.318], [6.757, 5.049, 8.512], [0.826, 9.144, 10.034], [6.169, 8.656, 5.814], [4.841, 9.188, 7.997], [2.176, 9.358, 13.706], [8.096, 10.027, 13.804], [3.032, 5.545, 5.389], [8.821, 7.913, 5.69], [7.364, 7.682, 6.358], [7.902, 3.769, 6.543], [8.072, 7.525, 10.456], [4.484, 0.782, 10.052], [0.332, 0.782, 6.433], [10.494, 8.426, 7.723], [4.736, 2.024, 8.893], [10.331, 9.633, 8.812], [9.469, 2.91, 8.539], [8.982, 5.068, 10.183], [4.723, 3.605, 9.139], [4.91, 6.02, 10.117], [6.052, 1.158, 8.348], [10.488, 4.592, 6.834], [1.016, 7.548, 5.424], [9.978, 3.856, 9.787], [3.54, 8.05, 6.052], [9.413, 3.357, 6.978], [4.139, 6.63, 11.424], [0.476, 2.061, 13.276], [0.295, 0.471, 8.036], [10.216, 2.981, 11.102], [10.304, 8.426, 6.093], [5.031, 7.737, 12.132], [1.853, 0.997, 5.997], [1.267, 7.933, 11.066], [8.233, 6.285, 12.533], [4.277, 4.13, 13.461], [8.34, 1.775, 12.435], [0.751, 1.253, 14.672], [9.912, 2.078, 6.111], [6.963, 6.157, 6.054], [5.918, 0.636, 12.547], [0.875, 4.564, 9.302], [3.625, 4.202, 6.156], [1.872, 6.428, 7.555], [1.34, 8.534, 12.564], [7.698, 8.59, 9.349], [2.698, 7.209, 10.824], [5.803, 4.7, 9.806], [2.158, 1.813, 15.222], [3.558, 1.579, 7.925], [3.666, 2.724, 5.466], [6.441, 4.041, 11.096], [5.437, 10.284, 9.064], [3.329, 10.299, 13.141], [4.324, 0.111, 5.851], [2.386, 6.914, 6.071], [5.187, 4.408, 6.523], [7.48, 7.823, 7.957], [9.004, 6.369, 11.147], [4.714, 9.126, 6.395], [2.556, 3.998, 7.379], [0.049, 6.871, 11.154], [9.622, 2.775, 12.617], [7.318, 0.826, 13.309], [4.039, 2.702, 12.739], [6.7, 4.818, 6.9], [1.29, 4.928, 7.791], [9.207, 4.031, 13.474], [8.807, 9.762, 9.268], [6.326, 5.42, 22.299], [1.076, 8.174, 20.538], [2.981, 3.143, 16.623], [1.067, 5.446, 20.347], [1.277, 6.74, 16.541], [10.008, 1.5, 15.662], [8.056, 4.29, 16.523], [4.58, 8.176, 20.526], [4.578, 0.201, 20.341], [6.326, 0.17, 22.294], [9.912, 7.507, 14.817], [2.823, 5.421, 22.293], [9.828, 9.294, 20.836], [8.074, 1.457, 21.931], [2.902, 4.227, 18.549], [8.074, 6.706, 21.928], [1.049, 0.184, 18.276], [2.589, 1.476, 17.904], [0.982, 3.899, 16.798], [4.576, 1.459, 21.925], [4.574, 2.924, 20.536], [4.389, 0.392, 18.111], [6.356, 4.361, 18.709], [9.825, 7.859, 22.363], [4.549, 9.524, 16.724], [8.251, 0.271, 18.29], [6.323, 7.861, 22.35], [4.628, 5.629, 18.254], [4.575, 6.711, 21.92], [8.151, 9.504, 16.728], [6.323, 2.611, 22.36], [4.84, 1.877, 16.778], [1.071, 2.922, 20.535], [9.823, 5.417, 22.299], [8.082, 8.171, 20.538], [9.791, 8.001, 16.656], [9.821, 4.041, 20.828], [9.822, 2.609, 22.356], [4.736, 4.36, 16.675], [9.694, 4.227, 18.688], [7.98, 5.618, 18.19], [2.822, 4.042, 20.828], [9.815, 9.48, 18.75], [2.829, 7.86, 22.35], [2.814, 8.147, 16.89], [9.829, 0.168, 22.307], [9.596, 3.002, 17.041], [2.861, 6.764, 18.436], [2.823, 2.61, 22.355], [2.828, 9.293, 20.824], [8.081, 0.195, 20.35], [4.577, 5.446, 20.343], [9.836, 6.652, 18.194], [1.074, 1.457, 21.927], [2.83, 0.169, 22.292], [6.292, 6.967, 18.646], [6.32, 9.845, 18.615], [7.696, 1.871, 17.23], [6.377, 3.094, 16.049], [6.326, 4.042, 20.83], [8.072, 2.917, 20.536], [1.072, 6.708, 21.927], [9.995, 1.496, 18.338], [6.894, 1.719, 14.678], [8.073, 5.445, 20.346], [1.12, 5.526, 18.139], [3.162, 4.202, 14.684], [2.844, 9.525, 18.668], [1.071, 0.199, 20.346], [1.013, 9.325, 16.828], [6.332, 9.294, 20.825], [6.311, 8.258, 17.146], [2.207, 2.912, 13.542], [0.865, 10.193, 14.282], [7.816, 6.999, 16.641], [3.739, 1.058, 11.8], [4.703, 7.022, 16.606], [4.554, 1.103, 13.943], [4.656, 5.67, 15.307], [3.893, 5.392, 12.49], [2.646, 8.274, 14.813], [9.658, 9.013, 13.682], [8.299, 0.442, 15.462], [4.947, 9.493, 12.517], [5.843, 2.443, 11.813], [5.744, 4.247, 14.21], [6.87, 7.541, 12.159], [1.207, 6.933, 14.665], [7.371, 4.556, 12.733], [9.096, 5.852, 14.11]]}, "run_times": ["melt and quench of 2 cells with the learned potential PET-MAD, 64 runs (162 atoms): 2,382 to 5,534 s each on 4 vCPUs (AMD EPYC, Intel Xeon).", "r²SCAN relaxation, 125 runs (162 atoms): 84 to 815 s each on 16 vCPUs (AMD EPYC, Intel Xeon).", "HSE06 single point, 4 runs (162 atoms): 413 to 590 s each on 16 vCPUs (AMD EPYC)."]}